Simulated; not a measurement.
{"material": "amorphous SiO₂/largely crystalline HfO₂ with an oxide layer of Ag", "family": "dipole layers between amorphous silica and largely crystalline hafnia", "design": {"dopant": "Ag", "codopant": null, "share": 50}, "added_cations_1e14_per_cm2": {"Ag": 7.26}, "method": "Learned potentials made this structure. NEP89 quenched the two films, and PET-MAD relaxed them, and then, with every mass set to 25 u, melted the middle of the stack at 5000 K, held it at 3200 K for 4.5 ps, cooled it to 1400 K in 9 ps and then to 100 K, and relaxed it. r²SCAN at 500 eV (PAW, Γ point, dipole correction) then relaxed it for up to 12 steps, towards 0.12 eV/Å. Atoms tagged 0 stayed where the potentials put them, and those tagged 2 moved as one body. The undoped stacks' and crystalline oxides' values were calculated beforehand in the DFT code, with the same PAW files. A threshold shift is the vacuum step of a blank, which is the same stack with a layer of HfO₂, less this stack's.", "check_against_measurements": "This method missed its check: for six elements, differences between mean shifts were 0.32 V off, where 0.25 was allowed and predicting no change gives 0.44. That supports a large change's direction, and not its size. The other quantities are unchecked. No measured shift was compared for Ag.", "limits": "There is no silicon channel, gate metal or fixed charge, and the layer was put at the interface by hand. The potentials have no explicit long-range electrostatics. PET-MAD's energies favour large dipoles more than r²SCAN's do, so it probably exaggerates differences between layers. The slab's free faces can set its gap. The melt's height is fixed by an assumed volume for each oxide, which the added thickness mostly repeats.", "note": "This is one small glass. Its step scatters from glass to glass by 0.6 to 1.2 V, depending on the layer, so only the mean of many is a prediction. A state's shares are as the DFT code divides it among the atoms, and another division would give other shares.", "zero_of_the_shifts": "The blank only adds HfO₂ to HfO₂, which should shift nothing, yet its vacuum step lies 0.26 ± 0.05 V from that of the stack with no layer, for an unknown cause. So the zero of these shifts is unsure by about that much, and those from the blank were mostly more negative than the measured ones.", "threshold_shift_of_all_cells_V": {"mean": -0.943, "standard_error": 0.082, "cells": 121, "mean_from_the_stack_with_no_layer": -0.669}, "r2SCAN": {"vacuum_step_hafnia_less_silica_eV": 0.085, "slab_gap_eV": 2.44, "highest_filled_state_shares": {"O": 0.4, "Si": 0.02, "Hf": 0.01, "Ag": 0.57}, "lowest_empty_state_shares": {"O": 0.4, "Si": 0.05, "Hf": 0.03, "Ag": 0.52}, "threshold_shift_V": -1.467, "largest_force_left_eV_per_angstrom": 0.107, "dopants": {"Ag": {"effective_coordination_number": 2.86, "oxygen_bond_angstrom": 2.277, "share_of_its_oxygens_on_Si": 0.5, "share_of_its_oxygens_on_Hf": 0.7}}, "Si_O_Si_bridges": 40, "oxygens_on_one_Si": 15, "O_O_bonds": 0}, "structure_from_the_learned_potentials": {"cell_angstrom": [10.5, 10.5, 29.0], "elements": "O O O O O O O O Si O Si O O O Si O Si O O Si O Si O O Si Si Si O O O Si O O O Si O Si O O O Si O O O O O O O O Si Si Si Si O Si O O O O Si O O Si O Si O Si O O O Si Si Hf O O Hf Hf O O O O Hf O O O O O Hf O Hf O O O O Hf O O Hf O Hf O Hf O O O O O O Hf O O O O Hf Hf Hf O Hf O O Hf O O O Hf O Hf O O O Hf Hf O O Hf O Hf O O O Hf O Hf O O Ag Ag O O Ag Ag O Ag Ag Ag Ag", "tags": "001010101101101100101000000111100101010101101000101000101111001110101011212122221212212111121121211212122211222212112122112122122122112111121211111111111111", "positions_angstrom": [[5.346, 7.885, 5.774], [6.791, 5.822, 6.175], [5.157, 8.18, 12.705], [0.037, 2.566, 6.99], [6.926, 9.544, 17.761], [3.437, 4.273, 8.409], [8.734, 5.937, 14.829], [1.665, 0.792, 6.022], [4.358, 7.202, 11.768], [8.946, 1.362, 13.258], [1.586, 2.216, 6.784], [7.305, 4.932, 10.191], [6.055, 0.938, 10.314], [2.336, 8.826, 7.521], [7.22, 10.478, 9.758], [1.767, 3.81, 10.19], [7.77, 0.373, 6.623], [4.191, 5.452, 6.151], [5.966, 5.787, 14.797], [1.474, 7.513, 7.997], [5.885, 3.239, 11.65], [8.383, 5.905, 6.444], [7.542, 0.557, 8.219], [5.347, 9.317, 7.971], [9.937, 8.491, 6.234], [5.214, 8.133, 9.085], [2.143, 9.734, 6.16], [5.103, 5.773, 11.44], [2.865, 6.87, 12.438], [4.134, 7.898, 10.259], [9.613, 1.013, 11.81], [5.153, 6.782, 8.17], [8.458, 3.424, 8.31], [1.831, 3.009, 13.025], [2.932, 2.97, 9.224], [4.546, 1.056, 12.514], [5.375, 6.476, 6.573], [3.091, 7.517, 15.042], [8.534, 5.994, 8.07], [0.732, 6.69, 14.017], [9.028, 3.075, 6.812], [7.381, 5.186, 12.714], [10.019, 4.973, 9.705], [8.937, 9.77, 6.324], [9.22, 8.199, 13.513], [9.098, 7.178, 5.698], [3.725, 9.862, 5.719], [1.899, 6.135, 7.217], [5.337, 7.923, 16.395], [8.52, 4.809, 9.18], [5.369, 9.183, 17.364], [2.922, 4.879, 6.978], [5.168, 9.394, 6.342], [10.449, 7.977, 7.689], [2.341, 6.552, 13.99], [0.84, 8.941, 5.455], [6.647, 8.87, 9.851], [0.43, 0.096, 11.872], [8.535, 0.318, 10.726], [0.956, 3.464, 11.808], [6.382, 10.398, 5.909], [2.355, 1.893, 8.171], [9.776, 7.164, 14.638], [3.885, 2.297, 10.266], [6.38, 4.764, 11.524], [8.192, 1.866, 6.115], [5.124, 1.841, 11.272], [2.261, 3.598, 6.187], [1.468, 6.81, 9.569], [8.988, 4.465, 5.96], [0.934, 5.416, 10.234], [7.368, 5.172, 14.356], [3.929, 2.436, 23.119], [2.84, 5.133, 14.624], [2.64, 4.189, 23.489], [4.457, 6.202, 15.993], [1.263, 4.188, 22.02], [0.141, 9.438, 21.723], [7.921, 5.931, 21.529], [7.916, 9.433, 21.528], [3.908, 6.024, 17.972], [3.926, 9.436, 23.12], [7.742, 0.849, 15.883], [5.394, 5.937, 21.722], [5.08, 7.686, 23.541], [1.166, 4.182, 19.886], [2.667, 9.436, 21.537], [2.363, 5.811, 19.263], [4.462, 9.014, 18.687], [2.073, 3.263, 15.148], [8.873, 2.592, 17.472], [7.885, 7.685, 23.481], [5.875, 2.375, 17.806], [4.924, 10.498, 16.466], [1.263, 7.689, 22.021], [7.531, 3.652, 14.85], [2.635, 0.686, 23.491], [2.709, 9.682, 19.301], [9.16, 7.302, 19.088], [3.931, 5.936, 23.117], [0.973, 6.082, 17.859], [6.514, 4.188, 22.014], [3.608, 1.061, 18.713], [10.326, 7.689, 23.545], [5.082, 4.187, 23.542], [2.637, 7.689, 23.493], [6.611, 5.673, 17.7], [3.672, 3.993, 19.478], [9.174, 9.436, 23.112], [2.671, 5.94, 21.536], [0.144, 2.439, 21.723], [5.39, 9.438, 21.724], [10.22, 2.536, 11.344], [9.176, 2.437, 23.113], [7.462, 1.236, 17.839], [8.848, 2.275, 15.058], [5.077, 0.688, 23.544], [2.252, 2.493, 19.338], [7.884, 0.689, 23.477], [10.324, 0.687, 23.541], [4.06, 1.807, 16.885], [7.284, 0.606, 19.772], [7.887, 4.19, 23.49], [6.68, 7.642, 19.907], [6.507, 0.688, 22.012], [7.918, 2.445, 21.529], [8.04, 9.198, 19.449], [0.146, 5.939, 21.728], [10.328, 4.186, 23.543], [1.386, 0.731, 19.93], [1.261, 0.688, 22.019], [9.176, 5.935, 23.115], [0.143, 3.117, 15.252], [1.675, 7.764, 19.784], [6.51, 7.688, 22.011], [1.792, 9.297, 17.602], [0.22, 8.067, 17.92], [3.033, 1.544, 15.143], [4.342, 3.874, 16.456], [2.669, 2.434, 21.537], [7.64, 6.027, 19.349], [5.391, 2.438, 21.724], [5.285, 4.301, 18.323], [6.656, 4.29, 19.892], [10.034, 7.883, 16.055], [2.569, 9.735, 15.404], [2.465, 0.512, 12.494], [2.132, 2.753, 17.307], [0.773, 5.126, 11.828], [10.138, 4.39, 17.554], [7.233, 8.142, 12.781], [9.6, 9.743, 18.435], [9.246, 2.729, 19.708], [0.844, 8.534, 12.283], [8.19, 9.56, 14.917], [5.145, 10.02, 14.134]]}, "structure_after_r2SCAN": {"cell_angstrom": [10.5, 10.5, 29.0], "elements": "O O O O O O O O Si O Si O O O Si O Si O O Si O Si O O Si Si Si O O O Si O O O Si O Si O O O Si O O O O O O O O Si Si Si Si O Si O O O O Si O O Si O Si O Si O O O Si Si Hf O O Hf Hf O O O O Hf O O O O O Hf O Hf O O O O Hf O O Hf O Hf O Hf O O O O O O Hf O O O O Hf Hf Hf O Hf O O Hf O O O Hf O Hf O O O Hf Hf O O Hf O Hf O O O Hf O Hf O O Ag Ag O O Ag Ag O Ag Ag Ag Ag", "tags": "001010101101101100101000000111100101010101101000101000101111001110101011212122221212212111121121211212122211222212112122112122122122112111121211111111111111", "positions_angstrom": [[5.346, 7.885, 5.774], [6.791, 5.822, 6.175], [5.151, 8.052, 12.657], [0.037, 2.566, 6.99], [6.92, 9.354, 17.463], [3.437, 4.273, 8.409], [8.71, 5.796, 14.713], [1.665, 0.792, 6.022], [4.318, 7.135, 11.693], [9.185, 1.058, 13.205], [1.586, 2.216, 6.784], [7.206, 4.928, 10.048], [6.034, 0.907, 10.247], [2.336, 8.826, 7.521], [7.216, 10.449, 9.738], [1.709, 3.778, 10.108], [7.77, 0.373, 6.623], [4.191, 5.452, 6.151], [5.953, 5.488, 14.578], [1.474, 7.513, 7.997], [5.921, 3.203, 11.587], [8.383, 5.905, 6.444], [7.542, 0.557, 8.219], [5.347, 9.317, 7.971], [9.937, 8.491, 6.234], [5.214, 8.133, 9.085], [2.143, 9.734, 6.16], [5.044, 5.705, 11.333], [2.82, 6.807, 12.312], [4.107, 7.902, 10.222], [9.705, 0.905, 11.683], [5.153, 6.782, 8.17], [8.458, 3.424, 8.31], [1.918, 2.847, 12.843], [2.932, 2.97, 9.224], [4.595, 1.025, 12.471], [5.375, 6.476, 6.573], [3.072, 7.384, 14.91], [8.534, 5.994, 8.07], [0.72, 6.544, 13.931], [9.028, 3.075, 6.812], [7.426, 5.187, 12.522], [9.963, 5.02, 9.793], [8.937, 9.77, 6.324], [9.225, 7.985, 13.246], [9.098, 7.178, 5.698], [3.725, 9.862, 5.719], [1.899, 6.135, 7.217], [5.416, 7.712, 16.11], [8.52, 4.809, 9.18], [5.367, 8.966, 17.085], [2.922, 4.879, 6.978], [5.168, 9.394, 6.342], [10.449, 7.977, 7.689], [2.318, 6.43, 13.852], [0.84, 8.941, 5.455], [6.647, 8.836, 9.834], [0.55, 0.046, 11.472], [8.534, 0.268, 10.674], [0.952, 3.38, 11.738], [6.382, 10.398, 5.909], [2.355, 1.893, 8.171], [9.738, 7.023, 14.442], [3.886, 2.308, 10.26], [6.349, 4.738, 11.411], [8.192, 1.866, 6.115], [5.139, 1.82, 11.23], [2.261, 3.598, 6.187], [1.452, 6.78, 9.557], [8.988, 4.465, 5.96], [0.92, 5.404, 10.252], [7.403, 4.996, 14.151], [3.88, 2.222, 22.814], [2.872, 5.008, 14.401], [2.591, 3.975, 23.184], [4.475, 6.028, 15.763], [1.214, 3.974, 21.714], [0.092, 9.224, 21.418], [7.872, 5.717, 21.224], [7.866, 9.219, 21.223], [3.847, 5.802, 17.691], [3.876, 9.222, 22.815], [7.713, 0.676, 15.625], [5.345, 5.723, 21.416], [5.03, 7.472, 23.235], [1.097, 3.963, 19.572], [2.618, 9.222, 21.232], [2.291, 5.596, 18.961], [4.438, 8.78, 18.384], [2.151, 3.125, 14.985], [8.863, 2.398, 17.149], [7.836, 7.471, 23.176], [5.848, 2.177, 17.498], [4.892, 10.269, 16.201], [1.213, 7.475, 21.716], [7.648, 3.444, 14.487], [2.585, 0.472, 23.186], [2.695, 9.468, 19.021], [9.096, 7.106, 18.781], [3.882, 5.722, 22.812], [0.918, 5.914, 17.544], [6.465, 3.974, 21.709], [3.593, 0.843, 18.474], [10.277, 7.475, 23.239], [5.032, 3.973, 23.237], [2.588, 7.475, 23.188], [6.502, 5.464, 17.397], [3.609, 3.783, 19.194], [9.125, 9.222, 22.807], [2.622, 5.726, 21.231], [0.094, 2.224, 21.418], [5.341, 9.224, 21.419], [10.18, 2.495, 11.291], [9.127, 2.223, 22.808], [7.437, 1.039, 17.57], [8.94, 2.099, 14.924], [5.028, 0.474, 23.239], [2.193, 2.263, 19.069], [7.835, 0.475, 23.172], [10.275, 0.473, 23.236], [4.03, 1.548, 16.64], [7.18, 0.385, 19.483], [7.838, 3.976, 23.185], [6.62, 7.437, 19.595], [6.458, 0.474, 21.707], [7.869, 2.231, 21.224], [7.994, 8.994, 19.171], [0.097, 5.725, 21.423], [10.279, 3.972, 23.238], [1.351, 0.496, 19.631], [1.212, 0.474, 21.714], [9.126, 5.721, 22.81], [0.203, 3.055, 15.036], [1.615, 7.554, 19.482], [6.461, 7.474, 21.706], [1.763, 9.122, 17.334], [0.182, 7.926, 17.672], [2.988, 1.326, 14.903], [4.218, 3.611, 16.172], [2.62, 2.22, 21.232], [7.573, 5.836, 19.028], [5.342, 2.224, 21.419], [5.214, 4.064, 18.049], [6.605, 4.086, 19.578], [9.938, 7.83, 15.818], [2.566, 9.563, 15.012], [2.502, 0.425, 12.418], [2.083, 2.51, 17.063], [0.801, 5.038, 11.83], [10.054, 4.265, 17.213], [7.234, 8.02, 12.553], [9.555, 9.586, 18.178], [9.115, 2.732, 19.415], [0.841, 8.638, 12.424], [7.999, 9.232, 14.842], [5.325, 9.964, 13.926]]}, "run_times": ["melt and quench of 2 cells with the learned potential PET-MAD, 64 runs (156 atoms): 2,082 to 5,046 s each on 4 vCPUs (AMD EPYC, Intel Xeon).", "r²SCAN relaxation, 124 runs (156 atoms): 103 to 966 s each on 16 vCPUs (AMD EPYC, Intel Xeon).", "HSE06 single point, 4 runs (156 atoms): 426 to 676 s each on 16 vCPUs (AMD EPYC, Intel Xeon)."]}